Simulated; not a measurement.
{"formula": "BaSiO3", "space_group": "P2_1/c", "property": "spin–orbit splittings at the band edges", "method": {"name": "r²SCAN with spin–orbit coupling", "program": "dft", "known_error": "In our tests on 11 semiconductors with no atom heavier than tellurium, r²SCAN's split-off energies were typically 5% under the measured ones (in Carrier and Wei, arXiv:cond-mat/0403409), while its gaps are usually too narrow, and its spin splittings have had only one test against measurement (Sakano et al., arXiv:1205.3005)."}, "notes": ["The bands, and so the gap, were made self-consistent with spin–orbit coupling, with no atom moved.", "The crystal has an inversion, which with time reversal keeps every level twofold, so no band's spins are split.", "Coordinates of k are in the reciprocal axes of the conventional cell.", "The remaining notes are on the crystal's structure and ground state.", "The gap in r²SCAN is typically 20 to 30% too narrow, by our tests."], "caution": "The crystal's structure or ground state is in some doubt; see the notes after the results.", "values": {"r²SCAN_gap_without_the_coupling_eV": 5.49, "r²SCAN_gap_with_the_coupling_eV": 5.48, "valence_top_at": "near k = (0.5, 0.08, 0)", "conduction_bottom_at": "Γ", "valence_spin_splitting_meV": 0, "valence_spin_splitting_coefficient_α_eV_Å": 0, "conduction_spin_splitting_meV": 0, "conduction_spin_splitting_coefficient_α_eV_Å": 0}, "structure": {"cell": {"a": 7.821, "b": 6.308, "c": 14.231, "beta": 118.38}, "sites": [["Ba", "4e", 0.2111, 0.0994, 0.1246], ["Ba", "4e", 0.2569, 0.5949, 0.334], ["Si", "4e", 0.1704, 0.0877, 0.4095], ["Si", "4e", 0.4523, 0.6478, 0.1123], ["O", "4e", 0.0265, 0.6085, 0.8566], ["O", "4e", 0.0676, 0.1868, 0.8984], ["O", "4e", 0.3125, 0.0917, 0.3496], ["O", "4e", 0.327, 0.057, 0.5387], ["O", "4e", 0.3971, 0.6365, 0.5457], ["O", "4e", 0.4356, 0.6637, 0.2197]], "relaxed_in": "r²SCAN", "starting_structure": "a calculated one from the Materials Project"}, "ground_state": {"method": "r²SCAN", "program": "dft", "energy_above_hull_meV_per_atom": 25, "magnetic_order": "none"}, "notes_on_the_results": {"notes": ["Without the coupling, neither edge is a threefold level that lies clear of the other bands, so no split-off energy is given.", "The remaining notes are on the crystal's structure and ground state.", "The crystal lies 25 meV per atom above another structure of this formula, one from the Materials Project in space group C2/c.", "Another structure of this formula, one from the Materials Project in space group P2_12_12_1, lies 10 meV per atom below the crystal."]}, "run_times": {"this_property": ["r²SCAN+SOC single point with band energies (40 atoms, 18 k-points, with a search for the band edges over many further k-points): 53 s on 16 vCPUs (AMD EPYC)."]}}